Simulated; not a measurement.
{"title": "Selective deposition: a molecule's loss from a full layer of MeSO₃H [methanesulfonic acid] on amorphous SiO₂ with 4.1 OH per nm², by H₂ [hydrogen]", "notation": "A star marks what is bound to the surface. Where an atom or a bond is called the face's, it may be the layer's.", "scope": "Only a few sorts of loss were searched, and “the by-product” is whatever leaves the layer. No other isomer of what leaves was searched.", "series": [{"series": "Selective deposition: a molecule's loss from a layer of MeSO₃H [methanesulfonic acid] on each surface, by H₂ [hydrogen]", "what_changes": "the surface"}, {"series": "Selective deposition: a molecule's loss from a layer of each inhibitor on amorphous SiO₂ with 4.1 OH per nm², by H₂ [hydrogen]", "what_changes": "the inhibitor"}, {"series": "Selective deposition: a molecule's loss from a layer of MeSO₃H [methanesulfonic acid] on amorphous SiO₂ with 4.1 OH per nm², by each co-reactant", "what_changes": "the co-reactant"}], "method": {"slab": "The slab was cut from a glass that the learned potential PET-MAD-S 1.6 quenched from the melt, and that r²SCAN+rVV10 relaxed to zero stress. Its lower part is held, and the cut bonds there are capped with H or OH. That potential chose which silanols to condense, and annealed the top, and r²SCAN+rVV10 then chose among several forms. It carries a layer of CH₃SO₃ from MeSO₃H, held by O–Si bonds, in place of some of the face's OH (MeSO₃H + OH* → CH₃SO₃* + H₂O), with 5 in the cell, or 3.4 per nm². Learned potentials proposed that packing, and it's full by our own criterion. For each sort of loss up to three molecules were tried, from the half that the potential finds better held (or the nearest pairs, for a disulfide), and the easiest is given. A weaker one may go sooner, and the last ones later. For this record DFT relaxed all but the 34 held atoms of the slab's 131 (Si₂₉C₅H₂₂S₅O₇₀), in a periodic cell of 12.05 by 12.04 Å at 91° (1.45 nm²) that is 30 Å high.", "dft": "Plane-wave PAW DFT, with a cutoff of 540 eV (around which the plane waves fade out), the Γ point alone, Gaussian smearing of 0.01 eV and a dipole correction. Each gas is one molecule in a box, at the same cutoff. Structures were converged on r²SCAN+rVV10's own forces, to 0.03 eV/Å unless a doubt says otherwise, by our optimiser, in which a learned potential only chooses the next point. Each energy is then a single point with a search for lower electronic states, magnetic ones included. The values in HSE06-D3(BJ), optB88-vdW, rev-vdW-DF2 and ωB97M-V are such single points on r²SCAN+rVV10's structures, and not those methods' own minima or saddles.", "search_for_poses": "The bound state is the lowest unreacted one that the searches for reactions met, so only places near the reacting sites were tried.", "search_for_reactions": "The sorts of reaction were chosen by rule, from the molecule's groups and the face's sites. Each was searched with the potential PET-MAD (PET-MAD-S 1.6, learned from r²SCAN without spin), with D3(BJ) added, from many docked starts at a few sites of each kind, by climbing from half-made bonds and by driving them. DFT followed the likeliest paths of the likeliest sorts, going by their tops and by how firmly their products are held. A product is its own path's, and a lower one may lie at another site. A saddle has a negative curvature in DFT, and was followed down on both sides. No barrier was searched for between the gas, the bound state and a path's own start. A lower path, or another reaction altogether, may exist.", "warnings": "The optimiser's points go through the program's interface for dynamics, which can warn of a trajectory's energy whenever the search jumps to an unrelated structure. A real change of electronic state at a given structure shows against its single point, and is then listed as a doubt.", "states": "All of these are r²SCAN+rVV10's, unless a key names another method. An atom's number is its place in the cell, and a bonded neighbour is any atom within about 1.3 times the sum of the covalent radii, which at a saddle can be a mere contact. Energies count from the surface before the step, with any arriving gas far away. An imaginary wavenumber is from DFT's curvature along a direction that the optimiser's model gave, so its size is a lower limit. A slab's gap and edges are those of the whole thin slab at its k-points, surface states and underside included, so they aren't the material's own. Where a molecule has no bound empty level, its LUMO is a state of its box. The dipole is the whole cell's, and is positive where its positive end is on top. Lists of vibrations hold the other atoms still, and so can give a smaller imaginary one. Positions are those of the molecule and the atoms that hold it, with the vacuum along +z."}, "known_errors": ["This method's transition states missed our check against measurements: r²SCAN+rVV10 put 18 of 19, mostly of small molecules on silicon and metals, lower against the gas than experiments do, and was off by 0.38 eV on average (76% of their mean size, or 3.7 decades in a rate at 250 °C), and rev-vdW-DF2 by 0.30 eV (59%). A second check judged r²SCAN+rVV10's mean errors by pass marks that we fixed beforehand. Its measurements are mostly of small molecules, and its desorptions mostly of weakly bound ones, near 200 K. The 55 free-energy barriers to desorption from metals were 22% off, mostly too high, which passes, but is no better than guessing one value for all (rev-vdW-DF2 was 30% off, mostly too low, and misses). Without Au and Ag r²SCAN+rVV10's error is 32%, which would miss. The 31 on bare oxides and graphite were 18% off, which passes (rev-vdW-DF2 was 29% off, and misses). The 20 prefactors of desorption were 1.5 decades off, mostly too high, which only just passes, but is no better than guessing one value for all. The 16 free-energy barriers to a first reaction on metals were 26% off, mostly too low, which misses (rev-vdW-DF2 was 26% off, mostly too low, and misses). The 14 free-energy barriers to a layer's decomposition on metals were 51% off, mostly too high, which misses, and is no better than guessing one value for all (rev-vdW-DF2 was 50% off, and misses). The worst was four times too high, in a perfect layer that left its fragments no free site, and 3 more layers gave no value. The 10 chances that a precursor reacts at a collision were 4.2 decades off, too high in 8, which misses, and is no better than guessing one value for all (rev-vdW-DF2 was 4.0 decades off, too high in 8, and misses). About half of those references are our estimates from the dose that saturates a face, whereas the calculation is for its best site. The 12 chances that H₂ or CH₄ reacts at a collision with a metal were 1.6 decades off, too high in 12, which passes (rev-vdW-DF2 was 1.0 decades off, too high in 10, and passes). The 43 full layers' densities were 27% off, which misses. On metals the outcome was right for 42 of 43 molecules that react on heating, and 18 of 27 that leave whole, which misses. Another 5 of its slowest cases hadn't ended. No rate was checked for a precursor of Mo, Ru or Hf, on a native oxide, or for any precursor on a layer.", "Outside the rates, energies are electronic ones, extrapolated to no smearing, with no zero-point, thermal or entropy terms and no spin–orbit coupling. They hold for this slab and coverage, and the slab's size wasn't varied for this case.", "The layer is one small, perfect patch, and its neighbours' rearranging adds noise to every energy. A molecule beside a gap, a step or an earlier loss may go much sooner. One that has made further bonds to the face or to its neighbours, which this layer leaves out, may go much later.", "These are calculated steps on ideal slabs, and no forecast of whether or where a film grows, even where the methods agree. A rule that we built on such steps called 22 of 50 published cases of selective deposition rightly (44%), where always saying “no selectivity” gets 25.", "The SiO₂ slab isn't in its lowest form. The values here count from the slab as it was prepared, unless they say otherwise."], "doubts": ["This is one patch of 1.5 nm² of one glass, whose sites differ from each other and from other patches'. It has strained small rings, and hollows about 5 Å deep.", "Some of these results are doubtful; see the notes after them."], "binding": {"value": {"quantity": "adsorption energy, which is negative where it binds. With its sign turned it's the barrier to desorption, if none lies in the way of adsorption", "eV": {"r²SCAN+rVV10": -0.1, "HSE06-D3(BJ)": -0.12, "optB88-vdW": -0.16, "rev-vdW-DF2": -0.11, "ωB97M-V": -0.12}, "agreement": "The slab's 5 methods with dispersion agree on the sign, and span 0.06 eV, about a value near zero."}, "held_by": "no bond or hydrogen bond, going by distances", "shortest_distances_Å": {"its H to the face's O": 2.67}, "states": {"the surface alone": {"bonded_neighbours_Å": {"O53": "Si41 1.63, Si52 1.64", "O118": "S117 1.43"}, "bader_charges_e": {"O53": -1.68, "O118": -1.37}, "gap_eV": {"r²SCAN+rVV10": 5.82, "HSE06-D3(BJ)": 6.91}, "band_edges_from_the_vacuum_eV": {"r²SCAN+rVV10": {"highest_filled": -7.47, "lowest_empty": -1.65}, "HSE06-D3(BJ)": {"highest_filled": -8.34, "lowest_empty": -1.43}}, "dipole_e_Å": -0.32}, "the free molecule": {"bonded_neighbours_Å": {"H132": "H133 0.74", "H133": "H132 0.74"}, "bader_charges_e": {"H132": 0.0, "H133": 0.0}, "homo_lumo_gap_eV": {"r²SCAN+rVV10": 10.91, "HSE06-D3(BJ)": 11.49}}, "the bound molecule": {"bonded_neighbours_Å": {"O53": "Si41 1.63, Si52 1.64", "O118": "S117 1.43", "H132": "H133 0.74", "H133": "H132 0.74"}, "bader_charges_e": {"O53": -1.68, "O118": -1.38, "H132": -0.02, "H133": 0.02, "sum over the atoms from the gas": 0.0}, "gap_eV": {"r²SCAN+rVV10": 5.85, "HSE06-D3(BJ)": 6.94}, "dipole_e_Å": -0.31}}, "vibrations": {"method": "r²SCAN+rVV10, harmonic, with imaginary wavenumbers written as negative", "moving_atoms": "H2", "zero_point_energy_less_the_reactants_eV": 0.06, "wavenumbers_per_cm": [4377, 269, 263, 217, 142, 64]}, "positions_Å": "Si41 1.30 3.31 11.67; Si52 2.00 0.28 12.14; O53 1.97 1.92 12.21; S117 6.36 2.60 17.49; O118 4.99 2.96 17.32; H132 3.02 2.42 14.71; H133 3.32 2.25 15.36"}, "reactions": [{"sort": "the group's replacement by the co-reactant", "equation": "CH₃O₃S* + H₂ → MeSO₃H + H*", "reacting_bonds": {"where_the_path's_search_began": "at a Si atom bonded to four O, for the first molecule that was tried", "bonds_to_form": ["H133–O118", "H132–Si74"], "bonds_to_break": ["H132–H133", "O119–Si74"]}, "outcome": "One saddle was found on the path.", "values": [{"quantity": "barrier, from the bound molecule to the highest saddle", "eV": {"r²SCAN+rVV10": 1.75, "HSE06-D3(BJ)": 1.77, "optB88-vdW": 1.85, "rev-vdW-DF2": 1.73, "ωB97M-V": 1.92}, "agreement": "The slab's 5 methods with dispersion span 0.19 eV, or 11% of r²SCAN+rVV10's value."}, {"quantity": "energy of the highest saddle, from the reactants apart", "eV": {"r²SCAN+rVV10": 1.66, "HSE06-D3(BJ)": 1.65, "optB88-vdW": 1.69, "rev-vdW-DF2": 1.63, "ωB97M-V": 1.79}, "agreement": "The slab's 5 methods with dispersion agree on the sign, and span 0.16 eV, or 10% of r²SCAN+rVV10's value."}, {"quantity": "reaction energy with all the products on the surface, from the reactants apart", "eV": {"r²SCAN+rVV10": 0.58, "HSE06-D3(BJ)": 0.4, "optB88-vdW": 0.53, "rev-vdW-DF2": 0.47, "ωB97M-V": 0.56}, "agreement": "The slab's 5 methods with dispersion agree on the sign, and span 0.18 eV, or 31% of r²SCAN+rVV10's value."}, {"quantity": "reaction energy with the by-product in the gas, from the reactants apart", "eV": {"r²SCAN+rVV10": 1.33, "HSE06-D3(BJ)": 1.23, "optB88-vdW": 1.34, "rev-vdW-DF2": 1.16, "ωB97M-V": 1.32}, "agreement": "The slab's 5 methods with dispersion agree on the sign, and span 0.18 eV, or 14% of r²SCAN+rVV10's value."}, {"quantity": "desorption energy of the by-product, which includes the surface's relaxation afterwards, with no barrier searched for", "eV": {"r²SCAN+rVV10": 0.74, "HSE06-D3(BJ)": 0.82, "optB88-vdW": 0.82, "rev-vdW-DF2": 0.68, "ωB97M-V": 0.77}, "agreement": "The slab's 5 methods with dispersion agree on the sign, and span 0.14 eV, or 19% of r²SCAN+rVV10's value."}], "states": [{"state": "the path's start", "is": "a minimum", "energy_eV": -0.1, "lengths_Å": {"H133–O118": 2.67, "H132–Si74": 4.31, "H132–H133": 0.74, "O119–Si74": 1.64}, "bonded_neighbours_Å": {"Si74": "O78 1.61, O77 1.61, O63 1.63, O119 1.64", "O118": "S117 1.43", "O119": "S117 1.61, Si74 1.64", "H132": "H133 0.74", "H133": "H132 0.74"}, "bader_charges_e": {"Si74": 3.36, "O118": -1.38, "O119": -1.5, "H132": -0.02, "H133": 0.02, "sum over the atoms from the gas": 0.0}, "gap_eV": {"r²SCAN+rVV10": 5.85, "HSE06-D3(BJ)": 6.94}, "dipole_e_Å": -0.31}, {"state": "the saddle", "is": "a saddle", "energy_eV": 1.66, "lengths_Å": {"H133–O118": 1.24, "H132–Si74": 1.65, "H132–H133": 0.96, "O119–Si74": 1.81}, "angles_deg": {"H132–H133–O118": 165, "H133–H132–Si74": 112, "O119–Si74–H132": 83}, "imaginary_wavenumber_per_cm": 593, "bonded_neighbours_Å": {"Si74": "O77 1.65, O78 1.65, O63 1.68, O119 1.81, H132 1.65", "O118": "H133 1.24, S117 1.49", "O119": "S117 1.52, Si74 1.81", "H132": "H133 0.96, Si74 1.65", "H133": "H132 0.96, O118 1.24"}, "bader_charges_e": {"Si74": 3.3, "O118": -1.31, "O119": -1.48, "H132": -0.54, "H133": 0.47}, "gap_eV": {"r²SCAN+rVV10": 5.87, "HSE06-D3(BJ)": 6.97}, "dipole_e_Å": -0.17}, {"state": "the path's end", "is": "a minimum", "energy_eV": 0.58, "lengths_Å": {"H133–O118": 0.99, "H132–Si74": 1.45, "H132–H133": 3.96, "O119–Si74": 3.54}, "bonded_neighbours_Å": {"Si74": "H132 1.45, O77 1.63, O78 1.63, O63 1.65", "O118": "H133 0.99, S117 1.58", "O119": "S117 1.44", "H132": "Si74 1.45", "H133": "O118 0.99"}, "bader_charges_e": {"Si74": 3.23, "O118": -1.31, "O119": -1.4, "H132": -0.69, "H133": 0.66}, "gap_eV": {"r²SCAN+rVV10": 5.94, "HSE06-D3(BJ)": 7.05}, "dipole_e_Å": -0.48}, {"state": "the surface after the step", "is": "a minimum", "lengths_Å": {"H132–Si74": 1.46}, "bonded_neighbours_Å": {"Si74": "H132 1.46, O78 1.62, O77 1.63, O63 1.65", "H132": "Si74 1.46"}, "bader_charges_e": {"Si74": 3.23, "H132": -0.69}, "gap_eV": {"r²SCAN+rVV10": 5.98, "HSE06-D3(BJ)": 7.07}, "band_edges_from_the_vacuum_eV": {"r²SCAN+rVV10": {"highest_filled": -7.74, "lowest_empty": -1.76}, "HSE06-D3(BJ)": {"highest_filled": -8.61, "lowest_empty": -1.54}}, "dipole_e_Å": -0.42}, {"state": "the leaving gas", "is": "a molecule of CH₄SO₃", "lengths_Å": {"H133–O118": 0.97}, "bonded_neighbours_Å": {"O118": "H133 0.97, S117 1.61", "O119": "S117 1.43", "H133": "O118 0.97"}, "bader_charges_e": {"O118": -1.24, "O119": -1.38, "H133": 0.62}, "homo_lumo_gap_eV": {"r²SCAN+rVV10": 7.47, "HSE06-D3(BJ)": 8.04}}], "vibrations_at_its_top": {"method": "r²SCAN+rVV10, harmonic, with imaginary wavenumbers written as negative", "moving_atoms": "CH5O4SSi", "zero_point_energy_less_the_reactants_eV": 0.15, "wavenumbers_per_cm": [3173, 3158, 3053, 2050, 1726, 1442, 1436, 1387, 1353, 1337, 1172, 1079, 1012, 975, 973, 930, 778, 739, 720, 599, 571, 547, 518, 489, 445, 360, 332, 321, 276, 213, 179, 157, 75, 67, 42, -589]}, "positions_Å": {"the saddle": "O63 6.97 2.78 13.42; Si74 7.31 2.09 14.91; O77 6.19 0.89 15.05; O78 8.66 1.19 14.58; C116 7.69 3.79 18.67; S117 7.02 2.37 17.88; O118 5.65 2.74 17.42; O119 7.87 2.21 16.63; O120 7.07 1.25 18.75; H121 7.59 4.64 18.00; H122 8.73 3.58 18.90; H123 7.11 3.94 19.58; H132 6.24 3.25 15.39; H133 5.85 3.05 16.24", "the surface after the step": "O63 6.98 2.82 13.42; Si74 7.33 2.01 14.81; O77 6.16 0.88 14.95; O78 8.69 1.13 14.72; H132 7.23 2.87 15.98"}}], "rates": {"about": "Rates are by transition-state theory, from each named method's energies on r²SCAN+rVV10's structures, with a value for each temperature. The spread is the range of the methods' logarithms. rev-vdW-DF2 and optB88-vdW are close kin, so their agreement shows little. Gases are ideal, with their translation, rigid rotation, symmetry number and spin. Calculated vibrations are r²SCAN+rVV10's harmonic ones, of the whole molecule and of the surface's light atoms that it engages. A small imaginary one counts as real, and any under 50 cm⁻¹ is raised to that. Every site is taken to cover 0.2 nm², to match the calculated one, to ignore its neighbours and to trap each molecule that strikes it while it's empty. Desorption follows from that by detailed balance. “At once” marks a constant over kT/h, about 10¹³ s⁻¹, where this theory fails and no spread is given. A reaction's rate is how fast an unreacted site is converted for good, if that were its only reaction. A layer's group that leaves as a molecule counts as lost only once it's in the gas. The rate includes the wait for a molecule, so it can't exceed the collisions, and methods that all reach that limit may still differ on the barrier. Tunnelling, other conformers and a weakly bound molecule's free gliding are left out, so the spread isn't the whole error. These are single steps on an ideal face, and not rates of growth.", "celsius": [150, 250, 350, 450], "gas_pressure_Pa": 10, "log10_collisions_with_a_site_per_second": [5.3, 5.2, 5.2, 5.1], "the_whole_molecule": {"vibrations": "calculated", "entropy_of_adsorption_J_per_mol_K_at_250_C_and_1_bar": -73, "desorption": {"log10_prefactor_per_second_at_250_C": 12.8, "arrhenius_activation_energy_eV_at_250_C": {"r²SCAN+rVV10": 0.0, "rev-vdW-DF2": 0.02, "optB88-vdW": 0.06, "HSE06-D3(BJ)": 0.03, "ωB97M-V": 0.03}, "log10_rate_constant_per_second": {"r²SCAN+rVV10": [12.7, 12.8, 12.8, 12.7], "rev-vdW-DF2": [12.6, 12.6, 12.7, 12.7], "optB88-vdW": [12.0, 12.2, 12.3, 12.3], "HSE06-D3(BJ)": [12.4, 12.5, 12.5, 12.5], "ωB97M-V": [12.4, 12.5, 12.5, 12.6], "spread": [0.7, 0.6, 0.5, 0.4]}}, "log10_share_of_sites_taken_if_it_did_not_react": {"r²SCAN+rVV10": [-7.5, -7.6, -7.6, -7.6], "rev-vdW-DF2": [-7.3, -7.4, -7.5, -7.5], "optB88-vdW": [-6.8, -7.0, -7.1, -7.2], "HSE06-D3(BJ)": [-7.1, -7.3, -7.4, -7.4], "ωB97M-V": [-7.2, -7.3, -7.4, -7.4], "spread": [0.7, 0.6, 0.5, 0.4]}}, "reactions": [{"equation": "CH₃O₃S* + H₂ → MeSO₃H + H*", "vibrations": "calculated", "over_its_transition_state_from_the_bound_molecule": {"log10_prefactor_per_second_at_250_C": 9.9, "arrhenius_activation_energy_eV_at_250_C": {"r²SCAN+rVV10": 1.75, "rev-vdW-DF2": 1.73, "optB88-vdW": 1.84, "HSE06-D3(BJ)": 1.76, "ωB97M-V": 1.91}, "log10_rate_constant_per_second": {"r²SCAN+rVV10": [-10.9, -6.9, -4.2, -2.3], "rev-vdW-DF2": [-10.7, -6.7, -4.0, -2.1], "optB88-vdW": [-12.0, -7.8, -5.0, -2.9], "HSE06-D3(BJ)": [-11.1, -7.1, -4.4, -2.4], "ωB97M-V": [-12.8, -8.5, -5.5, -3.4], "spread": [2.1, 1.8, 1.5, 1.3]}}, "log10_reverse_rate_constant_per_second": {"r²SCAN+rVV10": [0.1, 2.3, 3.8, 4.9], "rev-vdW-DF2": [-0.9, 1.5, 3.2, 4.3], "optB88-vdW": [-1.0, 1.4, 3.1, 4.2], "HSE06-D3(BJ)": [-1.9, 0.7, 2.4, 3.7], "ωB97M-V": [-1.9, 0.7, 2.5, 3.7], "spread": [2.0, 1.6, 1.4, 1.2]}, "desorption_of_its_by_product": {"log10_prefactor_per_second_at_250_C": 16.8, "arrhenius_activation_energy_eV_at_250_C": {"r²SCAN+rVV10": 0.64, "rev-vdW-DF2": 0.58, "optB88-vdW": 0.71, "HSE06-D3(BJ)": 0.72, "ωB97M-V": 0.66}, "log10_rate_constant_per_second": {"r²SCAN+rVV10": [9.2, 10.7, 11.6, 12.3], "rev-vdW-DF2": [9.9, 11.2, 12.1, 12.7], "optB88-vdW": [8.3, 10.0, 11.0, 11.8], "HSE06-D3(BJ)": [8.2, 9.9, 11.0, 11.8], "ωB97M-V": [8.9, 10.4, 11.4, 12.2], "spread": [1.7, 1.3, 1.1, 0.9]}}, "log10_chance_that_a_colliding_molecule_reacts_before_it_leaves": {"r²SCAN+rVV10": [-23.6, -19.7, -17.0, -15.0], "rev-vdW-DF2": [-23.3, -19.4, -16.7, -14.8], "optB88-vdW": [-24.1, -20.0, -17.3, -15.3], "HSE06-D3(BJ)": [-23.5, -19.6, -16.9, -14.9], "ωB97M-V": [-25.3, -21.0, -18.1, -16.0], "spread": [2.0, 1.6, 1.4, 1.2]}, "log10_rate_per_site_per_second": {"r²SCAN+rVV10": [-18.4, -14.4, -11.8, -9.9], "rev-vdW-DF2": [-18.0, -14.1, -11.5, -9.6], "optB88-vdW": [-18.8, -14.8, -12.1, -10.1], "HSE06-D3(BJ)": [-18.3, -14.4, -11.7, -9.8], "ωB97M-V": [-20.0, -15.8, -12.9, -10.8], "spread": [2.0, 1.7, 1.4, 1.2]}}]}, "notes_on_the_results": {"doubts": ["The layer is crowded, in that its weakest molecule gains 0.5 eV less than a lone one in r²SCAN+rVV10. Any one molecule's loss can relieve that, so a fast loss may only thin the layer."]}, "run_times": ["r²SCAN+rVV10 relaxation, with the learned potential PET-MAD choosing the steps, 5 runs (124 to 133 atoms): 63 to 86 s each on 16 vCPUs (AMD EPYC, Intel Xeon).", "r²SCAN+rVV10 single point, with a search for lower electronic states, 8 runs (124 to 133 atoms): 69 to 101 s each on 16 vCPUs (AMD EPYC, Intel Xeon).", "r²SCAN+rVV10 relaxation of a molecule in the DFT code, with the learned potential PET-MAD choosing the steps, 2 runs (2 to 9 atoms): 13 to 36 s each on 8 vCPUs (AMD EPYC, Intel Xeon).", "r²SCAN+rVV10 single point of a molecule in the DFT code, with a search for lower electronic states, 2 runs (2 to 9 atoms): 18 to 36 s each on 8 vCPUs (AMD EPYC).", "search for the step's paths with the learned potential PET-MAD and D3(BJ) (133 atoms): 1,975 s on 32 vCPUs (AMD EPYC).", "r²SCAN+rVV10 search for saddles and their ends in the DFT code, with the learned potential PET-MAD choosing the steps (133 atoms): 1,031 s on 16 vCPUs (AMD EPYC).", "anneals by molecular dynamics, and relaxations with a learned potential, and not DFT (124 atoms): 70 s on one shared H100.", "rev-vdW-DF2 single point of a molecule in the DFT code, with a search for lower electronic states, 2 runs (2 to 9 atoms): 10 to 30 s each on 8 vCPUs (AMD EPYC).", "optB88-vdW single point of a molecule in the DFT code, with a search for lower electronic states, 2 runs (2 to 9 atoms): 10 to 27 s each on 8 vCPUs (AMD EPYC).", "HSE06-D3(BJ) single point of a molecule in the DFT code, with a search for lower electronic states, 2 runs (2 to 9 atoms): 9 to 39 s each on 8 vCPUs (AMD EPYC, Intel Xeon).", "ωB97M-V single point of a molecule in the DFT code, with a search for lower electronic states, 2 runs (2 to 9 atoms): 25 to 82 s each on 8 vCPUs (AMD EPYC).", "rev-vdW-DF2 single point, with a search for lower electronic states (131 atoms): 57 s on 16 vCPUs (AMD EPYC).", "optB88-vdW single point, with a search for lower electronic states (131 atoms): 64 s on 16 vCPUs (AMD EPYC).", "HSE06-D3(BJ) single point, with a search for lower electronic states (131 atoms): 13 s on one H200.", "ωB97M-V single point, with a search for lower electronic states (131 atoms): 34 s on one H200.", "rev-vdW-DF2 single points on 4 structures in the DFT code, with a search for lower electronic states (133 atoms): 234 s on 16 vCPUs (AMD EPYC).", "optB88-vdW single points on 4 structures in the DFT code, with a search for lower electronic states (133 atoms): 226 s on 16 vCPUs (AMD EPYC).", "HSE06-D3(BJ) single points on 4 structures in the DFT code, with a search for lower electronic states (133 atoms): 49 s on one H200.", "ωB97M-V single points on 4 structures in the DFT code, with a search for lower electronic states (133 atoms): 127 s on one H200.", "r²SCAN+rVV10 force constants by finite differences in the DFT code, 7 runs (124 to 133 atoms): 153 to 1,901 s each on 16 vCPUs (AMD EPYC, Intel Xeon).", "r²SCAN+rVV10 force constants by finite differences in the DFT code, 2 runs (2 to 9 atoms): 25 to 293 s each on 8 vCPUs (AMD EPYC)."]}